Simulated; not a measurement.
{"formula": "Ti2VNi2Al5", "space_group": "P4/mbm", "property": "altermagnetism and spin splitting", "method": {"name": "r²SCAN", "program": "dft", "known_error": "Its classing of a given order agreed with a second analysis for all 137 antiferromagnets in our tests, so it is as sure as the calculated order and structure."}, "notes": ["The remaining notes are on the crystal's structure and ground state.", "r²SCAN can give a metal moments that are too large, or that the real one lacks, and can choose the wrong order."], "values": {"is_altermagnet": false, "largest_spin_moment_within_a_sphere_μB": 1.73, "best_other_order_less_best_altermagnet_meV_per_magnetic_atom": -86}, "structure": {"cell": {"a": 8.668, "c": 3.846}, "sites": [["Ti", "4g", 0.1775, 0.6775, 0], ["V", "2a", 0, 0, 0], ["Ni", "4g", 0.3811, 0.8811, 0], ["Al", "2c", 0, 0.5, 0.5], ["Al", "8j", 0.0672, 0.2087, 0.5]], "relaxed_in": "r²SCAN", "starting_structure": "a calculated one from the Alexandria database"}, "ground_state": {"method": "r²SCAN", "program": "dft", "energy_above_hull_meV_per_atom": 91, "magnetic_order": "antiferromagnetic"}, "notes_on_the_results": {"notes": ["In the calculated order, spins are opposed in all of the V–V pairs at 3.85 Å. The real crystal's pattern can be another.", "It isn't an altermagnet, since a translation takes one spin's atoms to the other's, which makes the two spins' bands the same at every k-point. Of the orders that were searched, the best altermagnet lies 86 meV per V higher. That compares the best order of each sort on the structure and k-points of the search's rougher runs, and so leaves out what each gains by relaxing."]}}